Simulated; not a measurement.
{"formula": "KMo3Te3", "space_group": "P6_3/m", "property": "band gap", "method": {"name": "HSE06, without phonons or spin–orbit coupling, but for the values that name the coupling", "program": "dft", "known_error": "In our tests HSE06 closed several narrow gaps, of up to 0.3 eV, and an optical one of 0.75 eV. A zero can also be false where the real crystal has a lower symmetry."}, "notes": ["The calculation keeps the crystal's symmetry, so it could miss a gap that needs orbitals or charges to order, or atoms to pair."], "caution": "The crystal's structure or ground state is in some doubt; see the notes after the results.", "structure": {"cell": {"a": 9.637, "c": 4.589}, "sites": [["K", "2c", "1/3", "2/3", 0.25], ["Mo", "6h", 0.031, 0.1711, 0.25], ["Te", "6h", 0.3659, 0.3009, 0.25]], "relaxed_in": "r²SCAN+rVV10", "starting_structure": "a calculated one from the Materials Project"}, "values": {"band_gap_eV": 0.0, "band_gap_with_spin_orbit_eV": 0.0}, "ground_state": {"method": "r²SCAN+rVV10", "program": "dft", "energy_above_hull_meV_per_atom": 0, "band_gap_eV": 0.0, "band_gap_with_spin_orbit_eV": 0.0, "magnetic_order": "none"}, "notes_on_the_results": {"notes": ["The valence and conduction bands overlap, by at least 0.06 eV.", "When HSE06 is made self-consistent with spin–orbit coupling, any gap is still under 0.05 eV.", "The remaining notes are on the crystal's structure and ground state.", "The ground state's bands, in r²SCAN+rVV10, touch or overlap only slightly, and that functional can close a real gap."]}, "run_times": {"this_property": ["HSE06 single point with band energies (14 atoms, 54 k-points, bands at 5 k-points): 2.6 min on 16 vCPUs (AMD EPYC).", "HSE06 single point (14 atoms, 54 k-points): 55 s on 16 vCPUs (AMD EPYC).", "HSE06+SOC single point with band energies (14 atoms, 54 k-points, bands at 1 k-point): 6.1 min on 16 vCPUs (AMD EPYC).", "Together these used 2.6 vCPU-hours."]}}